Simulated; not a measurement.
{"formula": "C14H18Fe", "space_group": "P-1", "property": "electric field gradients and quadrupole couplings", "method": {"name": "r²SCAN+rVV10", "program": "dft", "known_error": "In our tests on 74 crystals, none a known magnet or with a U, 83 quadrupole couplings lay typically 10% from the measured ones, but small ones can be far off, and in four salts with nearly degenerate d orbitals Fe's Mössbauer splittings were mostly 1.6 to 3 times too large."}, "notes": ["The gradients are for atoms at rest. Vzz is the tensor's principal value of largest size. A coupling is the size of eQVzz/h, for the isotope's tabulated quadrupole moment Q (Stone, IAEA, INDC(NDS)-0833, 2021). A site's number counts its element's sites in the structure's order.", "The gradients are those of the magnetic state, whose order, uneven filling of the orbitals or slight distortion can give a site a gradient or an asymmetry that the structure's symmetry forbids. Where it makes a site's atoms differ, the largest is given. An NQR line leaves out the hyperfine field of that order, which would split it.", "Our tests had no ²H. Where water or a CH₃, NH₃ or NH₄ group turns, a measured coupling is an average, and can be far smaller.", "The remaining notes are on the crystal's structure and ground state.", "Without a U, the gap in r²SCAN+rVV10 of a compound with moments on an open d shell can be several times too narrow.", "r²SCAN+rVV10 can choose the wrong magnetic order, or give one to a crystal that really has none."], "caution": "Some of these results are doubtful; see the notes after them.", "structure": {"cell": {"a": 7.322, "b": 8.674, "c": 9.711, "alpha": 64.98, "beta": 76.72, "gamma": 75.72}, "sites": [["Fe", "2i", 0.0271, 0.0765, 0.369], ["C", "2i", 0.1804, 0.6882, 0.9218], ["C", "2i", 0.193, 0.5441, 0.6645], ["C", "2i", 0.1914, 0.792, 0.7533], ["C", "2i", 0.1962, 0.7258, 0.6382], ["C", "2i", 0.2068, 0.9729, 0.6784], ["C", "2i", 0.2109, 0.0898, 0.754], ["C", "2i", 0.2405, 0.8619, 0.49], ["C", "2i", 0.2473, 0.0132, 0.5147], ["C", "2i", 0.2605, 0.9075, 0.3261], ["C", "2i", 0.2719, 0.1541, 0.3664], ["C", "2i", 0.2747, 0.7872, 0.2494], ["C", "2i", 0.2941, 0.0838, 0.2516], ["C", "2i", 0.3, 0.33, 0.3387], ["C", "2i", 0.3526, 0.1749, 0.0838], ["H", "2i", 0.1061, 0.5801, 0.9561], ["H", "2i", 0.1037, 0.7656, 0.9881], ["H", "2i", 0.1362, 0.4708, 0.7829], ["H", "2i", 0.1044, 0.539, 0.5904], ["H", "2i", 0.147, 0.0403, 0.8744], ["H", "2i", 0.1315, 0.2187, 0.6985], ["H", "2i", 0.1843, 0.6894, 0.3159], ["H", "2i", 0.2203, 0.3699, 0.4313], ["H", "2i", 0.2303, 0.8565, 0.1358], ["H", "2i", 0.2518, 0.4265, 0.2315], ["H", "2i", 0.2878, 0.1357, 0.0156], ["H", "2i", 0.312, 0.3147, 0.0478], ["H", "2i", 0.3226, 0.6349, 0.9567], ["H", "2i", 0.336, 0.4756, 0.6399], ["H", "2i", 0.357, 0.1043, 0.7494], ["H", "2i", 0.4205, 0.7187, 0.2342], ["H", "2i", 0.4502, 0.3337, 0.3327], ["H", "2i", 0.5071, 0.147, 0.0532]], "relaxed_in": "r²SCAN+rVV10", "starting_structure": "a measured one from the Crystallography Open Database"}, "values": {"sites": {"Fe": {"Vzz_1e21_V_per_m2": 4.86, "asymmetry": 0.45}, "C1": {"Vzz_1e21_V_per_m2": 0.45, "asymmetry": 0.5}, "C2": {"Vzz_1e21_V_per_m2": 0.49, "asymmetry": 0.36}, "C3": {"Vzz_1e21_V_per_m2": 1.35, "asymmetry": 0.14}, "C4": {"Vzz_1e21_V_per_m2": -0.71, "asymmetry": 0.6}, "C5": {"Vzz_1e21_V_per_m2": -0.76, "asymmetry": 0.82}, "C6": {"Vzz_1e21_V_per_m2": 0.57, "asymmetry": 0.39}, "C7": {"Vzz_1e21_V_per_m2": 2.51, "asymmetry": 0.13}, "C8": {"Vzz_1e21_V_per_m2": 2.56, "asymmetry": 0.1}, "C9": {"Vzz_1e21_V_per_m2": -0.78, "asymmetry": 0.67}, "C10": {"Vzz_1e21_V_per_m2": -0.82, "asymmetry": 0.86}, "C11": {"Vzz_1e21_V_per_m2": 0.49, "asymmetry": 0.38}, "C12": {"Vzz_1e21_V_per_m2": 1.41, "asymmetry": 0.16}, "C13": {"Vzz_1e21_V_per_m2": 0.61, "asymmetry": 0.36}, "C14": {"Vzz_1e21_V_per_m2": 0.52, "asymmetry": 0.24}, "H1": {"Vzz_1e21_V_per_m2": 2.85, "asymmetry": 0.02, "Vzz_axis": "towards a neighbouring C", "isotope": "2H", "quadrupole_coupling_size_MHz": 0.197, "highest_NQR_line_MHz": 0.149}, "H2": {"Vzz_1e21_V_per_m2": 2.82, "asymmetry": 0.02, "Vzz_axis": "towards a neighbouring C", "isotope": "2H", "quadrupole_coupling_size_MHz": 0.195, "highest_NQR_line_MHz": 0.147}, "H3": {"Vzz_1e21_V_per_m2": 2.82, "asymmetry": 0.03, "Vzz_axis": "towards a neighbouring C", "isotope": "2H", "quadrupole_coupling_size_MHz": 0.195, "highest_NQR_line_MHz": 0.148}, "H4": {"Vzz_1e21_V_per_m2": 2.82, "asymmetry": 0.03, "Vzz_axis": "towards a neighbouring C", "isotope": "2H", "quadrupole_coupling_size_MHz": 0.195, "highest_NQR_line_MHz": 0.147}, "H5": {"Vzz_1e21_V_per_m2": 2.83, "asymmetry": 0.03, "Vzz_axis": "towards a neighbouring C", "isotope": "2H", "quadrupole_coupling_size_MHz": 0.196, "highest_NQR_line_MHz": 0.148}, "H6": {"Vzz_1e21_V_per_m2": 2.84, "asymmetry": 0.02, "Vzz_axis": "towards a neighbouring C", "isotope": "2H", "quadrupole_coupling_size_MHz": 0.196, "highest_NQR_line_MHz": 0.148}, "H7": {"Vzz_1e21_V_per_m2": 2.84, "asymmetry": 0.02, "Vzz_axis": "towards a neighbouring C", "isotope": "2H", "quadrupole_coupling_size_MHz": 0.196, "highest_NQR_line_MHz": 0.148}, "H8": {"Vzz_1e21_V_per_m2": 2.85, "asymmetry": 0.03, "Vzz_axis": "towards a neighbouring C", "isotope": "2H", "quadrupole_coupling_size_MHz": 0.197, "highest_NQR_line_MHz": 0.149}, "H9": {"Vzz_1e21_V_per_m2": 2.85, "asymmetry": 0.02, "Vzz_axis": "towards a neighbouring C", "isotope": "2H", "quadrupole_coupling_size_MHz": 0.197, "highest_NQR_line_MHz": 0.149}, "H10": {"Vzz_1e21_V_per_m2": 2.82, "asymmetry": 0.03, "Vzz_axis": "towards a neighbouring C", "isotope": "2H", "quadrupole_coupling_size_MHz": 0.195, "highest_NQR_line_MHz": 0.148}, "H11": {"Vzz_1e21_V_per_m2": 2.83, "asymmetry": 0.03, "Vzz_axis": "towards a neighbouring C", "isotope": "2H", "quadrupole_coupling_size_MHz": 0.195, "highest_NQR_line_MHz": 0.148}, "H12": {"Vzz_1e21_V_per_m2": 2.83, "asymmetry": 0.03, "Vzz_axis": "towards a neighbouring C", "isotope": "2H", "quadrupole_coupling_size_MHz": 0.196, "highest_NQR_line_MHz": 0.148}, "H13": {"Vzz_1e21_V_per_m2": 2.74, "asymmetry": 0.02, "Vzz_axis": "towards a neighbouring C", "isotope": "2H", "quadrupole_coupling_size_MHz": 0.189, "highest_NQR_line_MHz": 0.143}, "H14": {"Vzz_1e21_V_per_m2": 2.75, "asymmetry": 0.02, "Vzz_axis": "towards a neighbouring C", "isotope": "2H", "quadrupole_coupling_size_MHz": 0.19, "highest_NQR_line_MHz": 0.143}, "H15": {"Vzz_1e21_V_per_m2": 2.73, "asymmetry": 0.01, "Vzz_axis": "towards a neighbouring C", "isotope": "2H", "quadrupole_coupling_size_MHz": 0.189, "highest_NQR_line_MHz": 0.142}, "H16": {"Vzz_1e21_V_per_m2": 2.75, "asymmetry": 0.02, "Vzz_axis": "towards a neighbouring C", "isotope": "2H", "quadrupole_coupling_size_MHz": 0.19, "highest_NQR_line_MHz": 0.144}, "H17": {"Vzz_1e21_V_per_m2": 2.73, "asymmetry": 0.02, "Vzz_axis": "along a (towards a neighbouring C)", "isotope": "2H", "quadrupole_coupling_size_MHz": 0.188, "highest_NQR_line_MHz": 0.142}, "H18": {"Vzz_1e21_V_per_m2": 2.78, "asymmetry": 0.02, "Vzz_axis": "towards a neighbouring C", "isotope": "2H", "quadrupole_coupling_size_MHz": 0.192, "highest_NQR_line_MHz": 0.145}}}, "ground_state": {"method": "r²SCAN+rVV10", "program": "dft", "energy_above_hull_meV_per_atom": 126, "magnetic_order": "ferromagnetic", "kind_of_order_is_decided_in_this_method": false}, "notes_on_the_results": {"notes": ["Where the asymmetry is near 1, Vzz's sign and axis say little.", "The remaining notes are on the crystal's structure and ground state.", "Its volume ends 5% smaller than in the measured structure from which it began. The calculation leaves out thermal and zero-point expansion.", "The magnetic order is undecided, since the lowest states are too close to rank with confidence."]}, "run_times": {"this_property": ["r²SCAN+rVV10 single point with electric field gradients (66 atoms, 72 k-points, spin-polarised): 77 s on 16 vCPUs (Intel Xeon)."]}}